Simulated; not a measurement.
{"formula": "RbCuGaF6", "space_group": "C2", "property": "Bader charges", "method": {"name": "r²SCAN+U (U = 3 eV on Cu), with Bader's analysis of the density", "program": "our DFT code", "known_error": "In our tests on over 100 crystals, our DFT code's and VASP's mean charges of an element differed by 0.01 e in the median, and by about 0.3 e at most, in perchlorates, where our DFT code's match a calculation with all the electrons."}, "notes": ["A Bader charge is not an oxidation state: in a salt it's usually smaller, and in an alloy it also counts how the atoms share the space.", "Our own script averages the atoms' charges, and gives any maximum of the density on a bond between two like atoms of a non-metal or metalloid to those atoms.", "The remaining notes are on the crystal's structure and ground state.", "In our tests on five chlorides and bromides, the gap in r²SCAN with a U was up to 1.5 eV too narrow. We have tested no fluoride, whose gap may be several eV too narrow.", "r²SCAN+U can choose the wrong magnetic order, or give one to a crystal that really has none."], "caution": "The crystal's structure or ground state is in some doubt; see the notes after the results.", "values": {"mean_charges_e": {"Rb": 0.94, "Cu": 1.44, "Ga": 2.19, "F": -0.76}, "mean_basin_volumes_Å3": {"Rb": 26.8, "Cu": 9.2, "Ga": 6.6, "F": 15.4}}, "structure": {"cell": {"a": 5.384, "b": 8.874, "c": 6.091, "beta": 91.84}, "sites": [["Rb", "2a", 0, 0, 0], ["Cu", "2b", 0, 0.6779, 0.5], ["Ga", "2b", 0, 0.3413, 0.5], ["F", "4c", 0.1177, 0.5093, 0.6758], ["F", "4c", 0.1595, 0.2092, 0.6937], ["F", "4c", 0.1975, 0.828, 0.66]], "relaxed_in": "r²SCAN+U (U = 3 eV on Cu)", "starting_structure": "a calculated one from the Alexandria database"}, "ground_state": {"method": "r²SCAN+U", "program": "our DFT code", "energy_above_hull_meV_per_atom": 34, "magnetic_order": "ferromagnetic", "kind_of_order_is_decided_in_this_method": false}, "repeats": [{"of": "Bader's analysis", "report": ["The program critic2 divided VASP's r²SCAN+U density of our DFT code's structure among the atoms by Bader's method.", "VASP can't search for the lowest filling of the d orbitals, so it was started from the one that our DFT code found, and kept that.", "Bader charges, in e, as each element's mean: Rb +0.94, Cu +1.44, Ga +2.17 and F −0.76."]}], "notes_on_the_results": {"notes": ["The basins leave out 7% of the cell, where the density is under 0.001 electrons per bohr³.", "The remaining notes are on the crystal's structure and ground state.", "The crystal lies 34 meV per atom above another structure of this formula, one built by analogy with a form of RbCuAlF₆, in space group Pnma.", "The magnetic order is undecided, since the lowest states are too close to rank with confidence."]}, "run_times": {"this_property": ["Our DFT code, r²SCAN+U single point with Bader charges (9 atoms, 294 k-points, spin-polarised): 34 s on 16 vCPUs (Intel Xeon)."]}}